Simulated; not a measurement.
{"formula": "MgS", "space_group": "P6_3mc", "property": "second-order optical susceptibility", "method": {"name": "r²SCAN perturbation theory to third order, for the electrons at low frequency with the ions held", "program": "The DFT code for the response for the crystal's structure, with our own scripts for the figures over directions", "known_error": "In our tests on 17 crystals with gaps over 1.5 eV in r²SCAN, a main entry was typically 15% from the one measured with infrared light and at worst 3 times it, in NaNO₂, and small entries were far rougher."}, "notes": ["The response has local fields but no excitons, and keeps r²SCAN's own gap, which is about 4.1 eV on its k-mesh, though a mesh can miss the band edges.", "d is half of χ⁽²⁾, in Voigt's notation with x along a and z along c. Symmetry, and Kleinman's at low frequency, gives the entries that aren't listed, and all change sign in the inverted crystal.", "A powder's d is Kurtz and Perry's root mean square over orientations, which ignores phase matching. The largest d is a size, without its sign.", "Miller's ratio is the powder's d over the cube of the mean linear susceptibility.", "The remaining notes are on the crystal's structure and ground state.", "The gap in r²SCAN is typically 20 to 30% too narrow, by our tests."], "values": {"powder_d_pm_per_V": 0.67, "largest_d_with_pump_and_harmonic_polarised_alike_pm_per_V": 0.8, "light_polarised_for_that_d": "at θ = 47° from z, at any φ", "d_pm_per_V": {"d31": -0.6, "d33": -0.46}, "refractive_indices_for_light_polarised": {"across c": 1.932, "along c": 1.954}, "miller_ratio_pm_per_V": 0.032}, "measured": ["Measured on MgS (B1, Fm-3m): refractive index 2.271 (at 589 nm).", "Measured on MgS (Fm-3m): refractive index 2.271 (at 589 nm, 298 K)."], "structure": {"cell": {"a": 4.029, "c": 6.455}, "sites": [["Mg", "2b", "1/3", "2/3", 0], ["S", "2b", "1/3", "2/3", 0.3806]], "relaxed_in": "r²SCAN", "starting_structure": "a calculated one from the Open Quantum Materials Database"}, "ground_state": {"method": "r²SCAN", "program": "dft", "energy_above_hull_meV_per_atom": 23, "magnetic_order": "none"}, "notes_on_the_results": {"notes": ["The structure was relaxed with older ones.", "The remaining notes are on the crystal's structure and ground state.", "The crystal lies 23 meV per atom above another structure of this formula, a measured one (COD 9008672) in space group Fm-3m."]}, "run_times": {"this_property": ["r²SCAN DFPT Raman tensors and χ⁽²⁾ with their ground state (4 atoms, 48 k-points, further k-points of its own for the field's response): 19 s on 16 vCPUs (Intel Xeon)."]}}